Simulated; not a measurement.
{"formula": "InS", "space_group": "P-6m2", "property": "one free layer's structure and bands, and the energy to peel it off the crystal", "method": {"name": "r²SCAN+rVV10, with HSE06 for the gap that is marked so", "program": "dft", "known_error": "In our tests its exfoliation energies lay within the wide scatter of measurements for three crystals and 35% under the one measurement for a fourth, the gaps of 11 monolayers were on average a fifth narrower than tunnelling spectra give on a substrate (which itself narrows them), and the ionisation energies of three dichalcogenides were within 0.15 eV of the usual values on a substrate, so that with the narrow gaps their affinities came out 0.4 to 0.6 eV too large, while wide-gap BN's ionisation energy was 1.5 eV too small. Those tests were all without HSE06."}, "notes": ["Here k is in the reciprocal vectors of the layer's cell.", "The layer's values leave out spin–orbit coupling.", "The shortest contact between the crystal's layers is S–S.", "The layer was relaxed with about 14 Å of vacuum between its images, keeping its symmetry, and wasn't tested for distortions or unstable vibrations. Its cell is converged to about 0.3% by its stress, with any steps made between relaxations in fixed cells.", "The space group and the ground state are the bulk crystal's, as are the sizes of the errors in the later notes, though their warnings about the method hold for the layer too.", "The remaining notes are on the crystal's structure and ground state.", "The gap in r²SCAN+rVV10 is typically 20 to 30% too narrow, by our tests."], "caution": "Some of these results are doubtful; see the notes after them.", "structure": {"free_layer": {"layer_group_in_its_standard_setting": "p-6m2", "cell": {"a": 3.858, "b": 3.858, "gamma": 120.0}, "columns": ["element", "x", "y", "height_Å"], "atoms": [["In", 0.6667, 0.3333, -1.395], ["In", 0.6667, 0.3333, 1.395], ["S", 0.0, 0.0, -2.574], ["S", 0.0, 0.0, 2.574]], "relaxed_in": "r²SCAN+rVV10"}, "bulk_crystal": {"cell": {"a": 3.869, "c": 16.24}, "sites": [["In", "2g", 0, 0, 0.0859], ["In", "2h", "1/3", "2/3", 0.4141], ["S", "2g", 0, 0, 0.3421], ["S", "2i", "2/3", "1/3", 0.1579]], "relaxed_in": "r²SCAN+rVV10", "starting_structure": "a guess, made by putting other elements into another crystal's structure, and relaxing or resizing it with learned potentials"}}, "values": {"exfoliation_energy_meV_per_Å2": 15.5, "exfoliation_energy_meV_per_atom": 50, "layer_band_gap_eV": 2.31, "layer_gap_is_direct": null, "layer_least_direct_gap_eV": 2.39, "layer_least_direct_gap_at": "Γ", "layer_band_gap_hse06_eV": 2.76, "layer_ionisation_energy_eV": 6.67, "layer_electron_affinity_eV": 4.36, "layer_magnetic_order": "none", "layer_thickness_between_outermost_nuclei_Å": 5.15, "layer_strain_when_freed_percent": -0.3, "layer_spacing_in_the_crystal_Å": 8.12, "shortest_contact_between_layers_Å": 3.73}, "ground_state": {"method": "r²SCAN+rVV10", "program": "dft", "energy_above_hull_meV_per_atom": 14, "magnetic_order": "none"}, "notes_on_the_results": {"notes": ["The layer's gap comes out indirect, with its valence top at a point near k = (0.12, 0.09) and its conduction bottom at Γ, but by under 0.1 eV, too little for the method to settle.", "In HSE06, by the DFT code, at the same positions and without spin–orbit coupling, the layer's gap is 2.76 eV, direct or nearly so. The crystal's gap in HSE06 is 1.66 eV.", "The remaining notes are on the crystal's structure and ground state.", "The crystal lies 14 meV per atom above another structure of this formula, a measured one (COD 1540925) in space group Pnnm."]}, "run_times": {"this_property": ["r²SCAN+rVV10 single point, 5 runs: from 7 s (4 atoms, 36 k-points, cell with vacuum) to 13 s (8 atoms, 72 k-points) on 4 vCPUs (AMD EPYC), summing to 46 s.", "r²SCAN+rVV10 relaxation in a fixed cell, 6 runs (4 atoms, 36 k-points, cell with vacuum): from 7 s (4 steps) to 10 s (5 steps) on 4 vCPUs (AMD EPYC), summing to 49 s.", "r²SCAN+rVV10 single point with band energies, 2 runs (4 atoms, 36 k-points, cell with vacuum): 10 s (bands at 18 k-points) and 14 s (bands at 57 k-points) on 4 vCPUs (AMD EPYC).", "HSE06 single point with band energies (4 atoms, 72 k-points, bands at 2 k-points, cell with vacuum): 17 s on 16 vCPUs (AMD EPYC).", "HSE06 single point (8 atoms, 98 k-points): 16 s on 16 vCPUs (AMD EPYC).", "Together these used 17 vCPU-minutes."]}}